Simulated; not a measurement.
{"formula": "YbFe2Ge2", "space_group": "I4/mmm", "property": "surface energy and work function", "of": {"face": "(0 0 1)", "terminations": ["Yb, with Ge at 1.25 Å beneath it as cut", "Ge, with 2 Fe at 1.48 Å beneath it as cut"]}, "method": {"name": "r²SCAN on a slab", "program": "dft", "known_error": "In our r²SCAN tests on four faces of Fe and Ni, work functions were 0.25 to 1.0 eV too low, and Fe's mean surface energy matched measurement; other magnets' are untested."}, "notes": ["The slab was started in the crystal's magnetic order, and no other was tried at the face.", "The surface stress is rough: in our test on one face of a metal, it went from 0.8 to 1.9 N/m with the mesh and the thickness.", "The moments are sizes, for each element's outermost atoms, however deep those lie. Each is within a sphere whose radius is about 0.4 of its atom's shortest bond, so a change in that bond at the face changes the value by that alone.", "The cut breaks 26.4 Yb–Fe (3.35 Å), 26.4 Yb–Ge (3.02 Å) and 6.6 Ge–Ge (2.49 Å) bonds per nm², for the two new faces together.", "The slab's two sides differ, so its energy and stress are their means, and any pair of numbers is in the order of the terminations.", "The slab is bare and stoichiometric. A learned potential (PET-OMat) chose its cut and starting positions, from which r²SCAN relaxed it, with its middle held. A reconstruction may have been missed, and no other thickness was tried.", "The values leave out spin–orbit coupling.", "The remaining notes are on the crystal's structure and ground state.", "r²SCAN binds trivalent Yb too weakly, by about 0.6 eV for each Yb atom beyond its usual error, and divalent YbCl₂ by 0.4, in our tests against measurement. It also puts Yb's filled 4f levels too high, which narrows the gap of a compound of divalent Yb or closes it. r²SCAN puts the magnetic metals Cr, Fe and Co too low in energy beside many of their compounds, so one that has been made can seem unstable, most of all where that element is among its competing phases.", "r²SCAN can give a metal moments that are too large, or that the real one lacks, and can choose the wrong order."], "caution": "The crystal's structure or ground state is in some doubt; see the notes after the results.", "values": {"mean_surface_energy_J_per_m2": 1.49, "work_function_eV": [2.66, 4.58], "mean_tensile_surface_stress_averaged_over_directions_N_per_m": 0.8, "outer_atoms_move_out_from_slab_middle_A": [{"Yb": -0.24}, {"Ge": -0.12}], "moment_within_spheres_of_topmost_atoms_μB": [{"Fe": 2.74}, {"Fe": 2.55}], "their_moment_within_spheres_in_the_crystal_μB": [{"Fe": 2.75}, {"Fe": 2.75}]}, "structure": {"cell": {"a": 3.894, "c": 10.922}, "sites": [["Yb", "2a", 0, 0, 0], ["Fe", "4d", 0, 0.5, 0.25], ["Ge", "4e", 0, 0, 0.3859]], "relaxed_in": "r²SCAN", "starting_structure": "a calculated one from the Materials Project", "slab": {"atoms": 10, "thickness_A": 10.9, "surface_cell": {"a": 3.89, "b": 3.89, "gamma": 90.0}}}, "ground_state": {"method": "r²SCAN", "program": "dft", "energy_above_hull_meV_per_atom": 2, "magnetic_order": "ferromagnetic"}, "notes_on_the_results": {"notes": ["Another cut of this face gives 1.45 J/m².", "The remaining notes are on the crystal's structure and ground state.", "Spin–orbit coupling takes the ground state's density of states at the Fermi level from 0.94 to 1.44 per eV per atom. So large a change may come from a sharp peak, and is then unreliable."]}, "run_times": {"this_property": ["The learned potential PET-OMat, first guess at the structure, which DFT may not use (5 atoms): 7 s on 4 vCPUs (AMD EPYC).", "The learned potential PET-OMat, screening and relaxations of candidate slabs, 3 runs (at most 96 atoms): from 20 s (1 face) to 3.0 min (12 faces) on 16 vCPUs, summing to 3.8 min.", "r²SCAN relaxation in a fixed cell, 5 runs (spin-polarised, cell with vacuum): from 23 s (10 atoms, 100 k-points, 5 steps) to 2.8 min (30 atoms, 40 k-points, 6 steps) on 16 vCPUs, summing to 7.1 min.", "r²SCAN single point, 7 runs (spin-polarised): from 34 s (20 atoms, 100 k-points, cell with vacuum) to 2.2 min (30 atoms, 70 k-points, cell with vacuum) on 16 vCPUs, summing to 8.8 min.", "r²SCAN single point, 3 runs (spin-polarised): from 72 s (10 atoms, 196 k-points, cell with vacuum) to 2.7 min (5 atoms, 2,450 k-points) on 4 vCPUs (AMD EPYC), summing to 5.3 min.", "Together these used 5.6 vCPU-hours.", "These runs were for 5 cuts of its faces together."]}}